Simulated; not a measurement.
{"formula": "AuGa4Se7", "space_group": "Pmn2_1", "property": "relaxed structure and formation energy", "method": {"name": "r²SCAN+rVV10", "program": "dft"}, "notes": ["A learned potential took the relaxation's first steps, and DFT finished it. No distortion of lower symmetry was looked for, except any that an order of spins or orbitals brings, so the crystal may be unstable against one.", "The values with spin–orbit coupling rest on a further run, with no atom moved. All the others leave it out.", "The hull is built from a list of measured and predicted phases of these elements, in the same method. Most of those were relaxed by a learned potential and then loosely by DFT, which in a few left the potential's cell as it was.", "In our tests the cohesive energies of 22 transition metals missed by 0.4 eV per atom on average, and a compound carries its elements' errors in proportion.", "The states at the Fermi level are averaged over about 0.1 eV.", "A label such as Ga1 counts that element's sites, in the structure's order.", "The formation energy is relative to fcc Au, α-Ga and trigonal Se.", "Our list of phases has no other structure of this formula, so none was compared."], "structure": {"cell": {"a": 14.745, "b": 6.881, "c": 6.462}, "sites": [["Au", "2a", 0, 0.1532, 0], ["Ga", "4b", 0.1293, 0.6719, 0.1209], ["Ga", "4b", 0.2421, 0.8303, 0.6005], ["Se", "2a", 0, 0.8004, 0.9383], ["Se", "4b", 0.1115, 0.6592, 0.4833], ["Se", "4b", 0.1378, 0.3574, 0.9482], ["Se", "4b", 0.2361, 0.1649, 0.4781]], "relaxed_in": "r²SCAN+rVV10", "before_relaxation": {"source": "a calculated one from the Alexandria database", "space_group": "Pmn2_1", "cell": {"a": 14.91, "b": 7.009, "c": 6.6}, "sites": [["Au", "2a", 0, 0.1545, 0], ["Ga", "4b", 0.1288, 0.6724, 0.1214], ["Ga", "4b", 0.2412, 0.8316, 0.6014], ["Se", "2a", 0, 0.8016, 0.9384], ["Se", "4b", 0.1098, 0.6622, 0.4822], ["Se", "4b", 0.1386, 0.3571, 0.9513], ["Se", "4b", 0.2365, 0.1651, 0.4781]]}}, "values": {"formation_energy_eV_per_atom": -0.467, "energy_above_hull_meV_per_atom": 126, "cohesive_energy_eV_per_atom": 3.37, "band_gap_eV": 0.0, "states_at_fermi_level_per_eV_per_atom": 0.37, "unenhanced_sommerfeld_coefficient_mJ_per_K2_per_mol_of_atoms": 0.87, "density_g_per_cm3": 5.21, "volume_Å3_per_atom": 27.32, "magnetic_order": "none", "formation_energy_with_spin_orbit_eV_per_atom": -0.464, "band_gap_with_spin_orbit_eV": 0.0, "states_at_fermi_level_with_spin_orbit_per_eV_per_atom": 0.37, "dimensions_of_bonding": 3, "is_polar": true, "nearest_neighbours_Å": {"Ga–Se": 2.36, "Au–Se": 2.46}, "neighbours": {"Au": "3 Se (1 at 2.46 and 2 at 2.49 Å) [AuSe₃, with angles of 109 and 122°]", "Ga1 and Ga2": "4 Se at 2.36 to 2.46 Å [GaSe₄ tetrahedron, angles 98 to 119°]", "Se1 and Se3": "2 Ga at 2.40 to 2.44 Å and 1 Au at 2.46 to 2.49 Å", "Se2": "2 Ga at 2.36 and 2.38 Å (102° apart)", "Se4": "3 Ga (1 at 2.44 and 2 at 2.46 Å)"}, "shortest_distances_of_other_pairs_Å": {"Ga–Ga": 3.68, "Au–Ga": 3.86}, "lowest_mixture_of_other_formulas": [{"formula": "Ga2Se3", "space_group": "Cc", "share_of_atoms": 0.833, "formation_energy_eV_per_atom": -0.694, "structure_is_from": "the Materials Project"}, {"formula": "AuSe", "space_group": "C2/m", "share_of_atoms": 0.167, "formation_energy_eV_per_atom": -0.088, "structure_is_from": "the Materials Project"}], "energy_above_that_mixture_meV_per_atom": 126}, "notes_on_the_results": {"notes": ["Through its 3 Se, Au shares corners with 6 Ga. Through its 4 Se, Ga1 shares corners with 2 Au and 5 Ga (Ga–Se–Ga 102 to 109°). Through its 4 Se, Ga2 shares corners with 1 Au and 6 Ga (Ga–Se–Ga 102 to 109°).", "Weak moments appear on a coarse mesh of k-points, but not on the finest.", "Its Fermi level lies about 0.3 eV below a gap of about 1.5 eV, with 2 holes between them for every 24 atoms."], "on_the_method": {"known_error": "On compounds with a large volume per atom in our tests, it missed measured formation enthalpies by 0.06 eV per atom and volumes by 1.7% on average. Its competing phases and elements may have used any of our builds. Put on one zero, their energies agreed within 0.13 meV per atom in nine of ten, but about one magnetic run in fifty ended in another state."}}, "run_times": {"relaxation_and_ground_state": ["The learned potential PET-MAD, first guess at the structure, which DFT may not use (24 atoms): 16 s on 4 vCPUs (AMD EPYC).", "r²SCAN+rVV10 single point, 7 runs (24 atoms): from 13 s (18 k-points, spin-polarised) to 1.8 min (144 k-points, spin-polarised) on 16 vCPUs, summing to 6.1 min.", "r²SCAN+rVV10 relaxation (24 atoms, 60 k-points, spin-polarised, 8 steps): 68 s on 16 vCPUs (AMD EPYC).", "r²SCAN+rVV10 single point with band energies (24 atoms, 72 k-points, bands at 92 k-points): 2.0 min on 16 vCPUs (Intel Xeon).", "r²SCAN+rVV10 single point with density of states (24 atoms, 36 k-points, 288-point k-mesh for the density of states): 25 s on 16 vCPUs (AMD EPYC).", "r²SCAN+rVV10+SOC single point with density of states (24 atoms, 36 k-points, 288-point k-mesh for the density of states): 4.2 min on 16 vCPUs (Intel Xeon).", "Together these used 3.7 vCPU-hours."]}}